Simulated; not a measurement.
{"formula": "La5Ge2Sb", "space_group": "I4/mcm", "property": "plasma frequency and Fermi velocity", "method": {"name": "r²SCAN", "program": "The DFT code and BoltzTraP2 26.3.1", "known_error": "In our tests on 28 metals, its plasma frequencies missed the measured ones by 13% in the median and were mostly too high, most of all in the magnets Fe and FeSn, at 1.7 and 2.6 times the measured."}, "notes": ["BoltzTraP2 interpolated the bands from 301 irreducible k-points. The sums over the Fermi surface are at 300 K, without spin–orbit coupling. The plasma frequency is Drude's, unscreened. All electrons are taken to have one mean free path λ, which isn't calculated. Correlations that make electrons heavier are left out.", "These are the figures of the magnetic order that is given, and can change much with that order.", "The remaining notes are on the crystal's structure and ground state.", "r²SCAN can give a metal moments that are too large, or that the real one lacks, and can choose the wrong order."], "structure": {"cell": {"a": 8.345, "c": 14.344}, "sites": [["La", "4c", 0, 0, 0], ["La", "16l", 0.1561, 0.6561, 0.1412], ["Ge", "8h", 0.3512, 0.8512, 0], ["Sb", "4a", 0, 0, 0.25]], "relaxed_in": "r²SCAN", "starting_structure": "a calculated one from the Alexandria database"}, "values": {"plasma_frequency_eV": 1.57, "rms_fermi_velocity_1e5_m_per_s": 1.94, "resistivity_times_mean_free_path_1e-16_ohm_m2": 42.9, "lowest_plasma_frequency_eV": 1.39, "highest_plasma_frequency_eV": 1.65, "resistivity_times_mean_free_path_along_best_axis_1e-16_ohm_m2": 39.2, "resistivity_times_mean_free_path_along_worst_axis_1e-16_ohm_m2": 52.8, "spin_polarisation_of_current_percent": 25}, "ground_state": {"method": "r²SCAN", "program": "dft", "energy_above_hull_meV_per_atom": 25, "magnetic_order": "ferromagnetic"}, "notes_on_the_results": {"notes": ["The plasma frequency is 1.65 eV in the ab plane and 1.39 along c, with a root mean square of 1.57.", "The resistivity times λ is 39.2 × 10⁻¹⁶ Ω m² in the ab plane and 52.8 along c, with a harmonic mean of 42.9.", "The mean plasma frequency is 1.24 eV for the majority spin and 0.96 eV for the minority spin, which add in squares. In these sums the two spins have 0.57 and 0.21 states per eV and atom, with root-mean-square velocities of 1.79 and 2.31 × 10⁵ m/s. With one relaxation time, the current's spin polarisation is 25%, in favour of the majority spin."]}, "run_times": {"this_property": ["r²SCAN single point with band energies, 7 runs (16 atoms, 200 k-points, spin-polarised): from 41 s (bands at 22 k-points) to 3.6 min (bands at 320 k-points) on 16 vCPUs (AMD EPYC), summing to 14 min.", "BoltzTraP2, band interpolation and Boltzmann transport, 4 runs (16 atoms, 21 bands): from 4 s (22 irreducible k-points) to 5 s (114 irreducible k-points) on 4 vCPUs (AMD EPYC), summing to 18 s.", "Together these used 3.9 vCPU-hours."]}}